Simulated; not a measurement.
{"formula": "FeGa2SeS3", "space_group": "P1", "property": "Bader charges", "method": {"name": "r²SCAN, with Bader's analysis of the density", "program": "our DFT code", "known_error": "In our tests on over 100 crystals, our DFT code's and VASP's mean charges of an element differed by 0.01 e in the median, and by about 0.3 e at most, in perchlorates, where our DFT code's match a calculation with all the electrons."}, "notes": ["A Bader charge is not an oxidation state: in a salt it's usually smaller, and in an alloy it also counts how the atoms share the space.", "Our own script averages the atoms' charges, and gives any maximum of the density on a bond between two like atoms of a non-metal or metalloid to those atoms.", "The remaining notes are on the crystal's structure and ground state.", "r²SCAN can choose the wrong magnetic order, or give one to a crystal that really has none."], "caution": "The crystal's structure or ground state is in some doubt; see the notes after the results.", "values": {"mean_charges_e": {"Fe": 1.06, "Ga": 1.25, "Se": -0.76, "S": -0.93}, "mean_basin_volumes_Å3": {"Fe": 13.7, "Ga": 13.0, "Se": 30.7, "S": 27.8}}, "structure": {"cell": {"a": 5.407, "b": 5.491, "c": 6.4, "alpha": 114.37, "beta": 114.25, "gamma": 90.8}, "sites": [["Fe", "1a", 0, 0, 0], ["Ga", "1a", 0.2315, 0.745, 0.4884], ["Ga", "1a", 0.485, 0.5052, 0.9918], ["Se", "1a", 0.6152, 0.1326, 0.7213], ["S", "1a", 0.112, 0.62, 0.7393], ["S", "1a", 0.3656, 0.3847, 0.2469], ["S", "1a", 0.8616, 0.8703, 0.2457]], "relaxed_in": "r²SCAN", "starting_structure": "a calculated one from the Open Quantum Materials Database"}, "ground_state": {"method": "r²SCAN", "program": "our DFT code", "energy_above_hull_meV_per_atom": 15, "magnetic_order": "antiferromagnetic"}, "notes_on_the_results": {"notes": ["The remaining notes are on the crystal's structure and ground state.", "Without a U, the gap in r²SCAN of a compound with moments on an open d shell can be several times too narrow."]}, "run_times": {"this_property": ["Our DFT code, r²SCAN single point with Bader charges (14 atoms, 147 k-points, spin-polarised): 95 s on 16 vCPUs (AMD EPYC)."]}}